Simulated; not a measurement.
{"property": "hyperfine couplings of a paramagnetic defect, as ESR and ENDOR would see them", "host": "zinc-blende GaP", "formula": "GaP", "defect": "Co on a site of Ga", "symbol": "Co_Ga", "charge": 0, "spin_S": "1", "method": "Every coupling is calculated by DFT, and not measured, in the plane-wave PAW program VASP 6.6.1 (a patched build), with the tensors as in Szász, Hornos, Marsman and Gali (Phys. Rev. B 88, 075202). Each is under its method's name: the screened hybrid HSE06; DD-PBE0, an unscreened hybrid with a share of 1/ε∞ = 0.107 of exact exchange (with ε∞ from r²SCAN in our DFT code); the meta-GGA r²SCAN; or the GGA PBEsol. With less exact exchange a trapped carrier tends to spread further. The cell has 216 sites, on r²SCAN's lattice from our DFT code, with one mean-value k-point, a cutoff of 400 eV and the PAW files Co_pv, Ga_GW and P_GW. The starting structure and the spin came from an earlier search over sites, shapes and spins, in r²SCAN and HSE06 in our DFT code. HSE06 relaxed it at that spin, aiming at forces under 0.05 eV/Å. Each method was then made self-consistent at that one structure and spin, from HSE06's orbitals. To show the one k-point's error, which is probably smaller in the hybrids, PBEsol was also run on a 2×2×2 Monkhorst–Pack mesh. The contact term includes VASP's perturbative term for the core's polarisation at Co, which VASP finds with a GGA's potential in every method. It leaves out the frozen core's polarisation at Ga and P. No quadrupole coupling is given for Ga, as the field gradient there depends too much on the PAW file or on spin–orbit coupling. No zero-field splitting is given, since this method can't give one for spins on heavier atoms or on separate anions. The calculation is scalar-relativistic, with no spin–orbit coupling, and so has no g shift and no orbital term. It has no vibrations either. Nuclear spins, moments and abundances are from EasySpin's table, after Stone (IAEA INDC(NDS)-0658 and 0650).", "lab_check": "For transition-metal guests' own nuclei, the method missed its check against 28 measured couplings: HSE06's median error in a coupling's size was 39%, with 8 within 30%. DD-PBE0's was 39%, r²SCAN's 51% and PBEsol's 48%. Even the 16 d³ and d⁵ ions of V to Fe, which have little orbital moment, were all too small in size in HSE06, by 30 to 57%. The 5 d⁷ and d⁸ ions of Co, Ni and Cu, whose orbital term is left out, were all too large, by 15 to 216%. For nuclei other than transition-metal guests' own, the method passed its check against 73 measured couplings of 45 centres: HSE06's median error in a coupling's size was 7%, with 65 within 30%. DD-PBE0's was 7%, r²SCAN's 10% and PBEsol's 19%. HSE06's median error in 16 measured quadrupole couplings' sizes was 8%, and 58 of 71 centres had the point group of their source's model. Signs weren't checked, and many of the measured values were read from abstracts or from others' tables. Another 8 measured centres have no finished calculation.", "known_error": "In tests in HSE06 on a few centres, the largest coupling of the atom with the most spin changed by up to 7% in a cell twice as large (5 centres, in SiC, AlN, Si₃N₄ and HfO₂), by up to 3% with a higher cutoff and finer grids (9 centres), and by under 1% when relaxed further (10). In the first two of those tests, weaker couplings changed by up to 11% and 6%. All of those were at the Γ point. For five more centres in smaller cells of InGaZnO₄, In₂O₃ and ZnO, three of them at a mean-value point, the higher cutoff and finer grids changed none by over 4%. In narrower gaps the spin reaches further, and the errors are larger: for Se⁺ in Si, in PBEsol, 512 sites on a mesh changed the nearest Si's coupling by about 20%, and a weaker one by over a factor of two. Each PAW file was tested on a few small radicals or free ions, against all-electron X2C in PySCF in the same functional, with the coupling's operator by our own code. Each isotope below has VASP's error in a for the worst test with s-like spin, and for the worst with pure p or d spin, whose a comes from polarisation alone, where there was such a test. Those errors are percentages of the all-electron HSE06 value, and a positive one lies on the side away from zero. With p or d spin, much of r²SCAN's and PBEsol's difference from HSE06 in a is this error in the core's treatment, so b and the atoms' spins compare the functionals more fairly. The field gradients weren't tested in that way. Quadrupole couplings of B, Zn, Ga, Ge and In may be somewhat off. Searching 47 defects again, with three times the random moves, found a state that was over 0.1 eV lower at 5 of their 154 stable charges (3%), all in oxides.", "definitions": "Couplings are for H = S·A·I, with the state's whole spin S, and include the sign of the isotope's magnetic moment. The isotropic part a is the contact term. The axial part b is half of the dipolar principal value of largest size, so an axial tensor has a + 2b along its axis and a − b across it. At g = 2, 28.0 MHz splits a line by 1 mT. Vzz is the electric field gradient's principal value of largest size, and η is |Vxx − Vyy|/|Vzz|. In the methods other than HSE06, b and Vzz are from the principal values whose axes lie nearest to HSE06's. An atom's spin is the net spin, in electrons, of all the space that is nearer to it than to any other atom, so a vacancy's is shared among its neighbours. The parts by angular momentum are those within its PAW sphere, which misses much of a diffuse orbital and can take in some of a neighbour's. Places are in Å from the defect's middle. They and the axes are in the Cartesian frame of the primitive cell below. A small v is a vacancy.", "notes": ["In PBEsol the spin has clearly less symmetry than the point group given, so the values there are means over unlike nuclei or directions.", "In PBEsol on the mesh a level is partly filled, or a filled one lies above an empty one, so there the state isn't a gapped ground state at this spin.", "Spin lies in the d shell of Co. Except in high-spin d⁵ and octahedral d³, the missing orbital term can change its couplings by up to a factor of three, or even their sign."], "structure_in_HSE06": {"in_words": "One Co lies on a 4-fold site of Ga, with 4 P at 2.31 to 2.33 Å.", "atoms_as_element_x_y_z_spin": ["Co 0.00 0.00 0.00 2.43", "P -1.35 1.33 -1.33 0.02", "P 1.32 1.32 1.37 0.02", "P 1.31 -1.37 -1.32 0.02", "P -1.33 -1.36 1.35 -0.10"]}, "spin_on_all_atoms_by_element": {"HSE06": {"Co": 2.43, "Ga": 0.06, "P": -0.48}, "DD-PBE0": {"Co": 2.11, "Ga": 0.08, "P": -0.2}, "r²SCAN": {"Co": 2.11, "Ga": 0.08, "P": -0.19}, "PBEsol": {"Co": 1.67, "Ga": 0.14, "P": 0.19}, "PBEsol on the mesh": {"Co": 1.68, "Ga": 0.13, "P": 0.18}}, "isotopes": {"⁵⁹Co": {"I": "7/2", "γ/2π_MHz/T": 10.077, "Q_barn": 0.42, "natural_abundance_percent": 100.0, "tests_on_radicals": {"with pure d spin": {"all_electron_a_in_HSE06_MHz": -307, "VASP's_error_percent": {"HSE06": 6, "r²SCAN": 34, "PBEsol": 7}}}}, "³¹P": {"I": "1/2", "γ/2π_MHz/T": 17.251, "natural_abundance_percent": 100.0, "tests_on_radicals": {"with s-like spin": {"all_electron_a_in_HSE06_MHz": 1159, "VASP's_error_percent": {"HSE06": 2, "r²SCAN": -4, "PBEsol": 3}}, "with pure p spin": {"all_electron_a_in_HSE06_MHz": 131, "VASP's_error_percent": {"HSE06": 14, "r²SCAN": -21, "PBEsol": 31}}, "VASP's_error_in_b_in_HSE06_percent": -1}}, "⁶⁹Ga": {"I": "3/2", "γ/2π_MHz/T": 10.248, "Q_barn": 0.171, "natural_abundance_percent": 60.108, "tests_on_radicals": {"with s-like spin": {"all_electron_a_in_HSE06_MHz": 1783, "VASP's_error_percent": {"HSE06": 1, "r²SCAN": -4, "PBEsol": 1}}, "with pure p spin": {"all_electron_a_in_HSE06_MHz": -310, "VASP's_error_percent": {"HSE06": 6, "r²SCAN": 39, "PBEsol": 2}}, "VASP's_error_in_b_in_HSE06_percent": 3}}}, "about_the_shells": "No symmetry was imposed on the runs. The approximate point group has those of the crystal's operations that keep the nearby atoms within 0.07 Å (0.2 Å in a flexible network, if its bonds match), and the main spins and their couplings within 15%, in HSE06 or on a mesh if one was run. Spins and tensors are averaged over it, since the supercell and its k-point often have less symmetry than the defect. Where they split like nuclei by more than that, the group found is too low. A shell is the nuclei of one element that lie about as far from the defect's middle and whose principal values match within about 5% of the largest, by symmetry or by chance. Its values are their mean, and its place, neighbours and axis are those of one of them. Only the defect's own atoms, those with the most spin and the most strongly coupled are given, and none that lies nearly as close to the defect's image in the next cell. The values are for one frozen structure, whose spin can be gathered on fewer atoms than ESR finds. A real centre that hops or tunnels between like distortions shows their average, and one on another of the host's sites may differ.", "approximate_point_group": "C3v", "shells": [{"nucleus": "⁵⁹Co", "count": 1, "role": "the defect's own and the one with the most spin in HSE06", "caution": "Some of these results are doubtful; see the notes after them.", "place_Å": "0.00 0.00 0.00", "neighbours": "4 P at 2.31 to 2.33 Å", "spin_on_each_atom": {"HSE06": 2.429, "DD-PBE0": 2.112, "r²SCAN": 2.113, "PBEsol": 1.671, "PBEsol on the mesh": 1.683}, "spin_in_its_sphere_in_HSE06": {"s": 0.016, "p": 0.057, "d": 2.257}, "isotropic_a_MHz": {"HSE06": -107, "DD-PBE0": -91.5, "r²SCAN": -75.1, "PBEsol": -66.8, "PBEsol on the mesh": -67.3}, "core's_part_of_a_in_HSE06_MHz": -294, "axial_b_MHz": {"HSE06": -17.0, "DD-PBE0": -22.6, "r²SCAN": -20.6, "PBEsol": -31.8, "PBEsol on the mesh": -19.0}, "principal_values_in_HSE06_MHz": [-140, -89.6, -89.6], "axis_of_b_in_HSE06": "-0.58 -0.58 0.58", "quadrupole_coupling_eQVzz/h_MHz": {"HSE06": 21.8, "DD-PBE0": 29.3, "r²SCAN": 30.8, "PBEsol": 36.5, "PBEsol on the mesh": 22.7}, "η_in_HSE06": 0.0, "notes_on_the_results": {"caution": ["Between the one k-point and the mesh, PBEsol differs by over a third in this shell's quadrupole coupling, so every method is rough there."]}}, {"nucleus": "³¹P", "count": 3, "place_Å": "1.32 1.32 1.37", "from_the_nearest_atom_with_the_most_spin_Å": 2.31, "neighbours": "1 Co at 2.31 Å and 3 Ga at 2.34 to 2.37 Å", "spin_on_each_atom": {"HSE06": 0.017, "DD-PBE0": 0.053, "r²SCAN": 0.056, "PBEsol": 0.09, "PBEsol on the mesh": 0.08}, "spin_in_its_sphere_in_HSE06": {"s": 0.004, "p": -0.008, "d": 0.002}, "isotropic_a_MHz": {"HSE06": 53.1, "DD-PBE0": 59.8, "r²SCAN": 61.9, "PBEsol": 60.6, "PBEsol on the mesh": 56.2}, "axial_b_MHz": {"HSE06": -7.83, "DD-PBE0": -8.74, "r²SCAN": -8.47, "PBEsol": -9.37, "PBEsol on the mesh": -7.17}, "principal_values_in_HSE06_MHz": [67.3, 54.5, 37.4]}, {"nucleus": "³¹P", "count": 1, "place_Å": "-1.33 -1.36 1.35", "from_the_nearest_atom_with_the_most_spin_Å": 2.33, "neighbours": "1 Co at 2.33 Å and 3 Ga at 2.35 to 2.36 Å", "spin_on_each_atom": {"HSE06": -0.095, "DD-PBE0": -0.057, "r²SCAN": -0.048, "PBEsol": -0.001, "PBEsol on the mesh": 0.025}, "spin_in_its_sphere_in_HSE06": {"p": -0.074, "d": 0.003}, "isotropic_a_MHz": {"HSE06": 19.5, "DD-PBE0": 22.5, "r²SCAN": 18.1, "PBEsol": 15.2, "PBEsol on the mesh": 30.8}, "axial_b_MHz": {"HSE06": -22.9, "DD-PBE0": -16.8, "r²SCAN": -14.3, "PBEsol": -7.03, "PBEsol on the mesh": -1.31}, "principal_values_in_HSE06_MHz": [42.4, 42.4, -26.4], "axis_of_b_in_HSE06": "-0.58 -0.58 0.58"}, {"nucleus": "⁶⁹Ga", "count": 3, "place_Å": "-2.71 -2.72 -0.01", "from_the_nearest_atom_with_the_most_spin_Å": 3.83, "neighbours": "4 P at 2.36 to 2.38 Å", "spin_on_each_atom": {"HSE06": 0.006, "DD-PBE0": 0.007, "r²SCAN": 0.007, "PBEsol": 0.008, "PBEsol on the mesh": 0.009}, "spin_in_its_sphere_in_HSE06": {"s": 0.003, "p": 0.003, "d": -0.003}, "isotropic_a_MHz": {"HSE06": 26.3, "DD-PBE0": 22.2, "r²SCAN": 20.2, "PBEsol": 17.0, "PBEsol on the mesh": 16.2}, "axial_b_MHz": {"HSE06": 1.05, "DD-PBE0": 1.16, "r²SCAN": 1.25, "PBEsol": 1.37, "PBEsol on the mesh": 1.24}, "principal_values_in_HSE06_MHz": [28.4, 25.7, 24.8], "axis_of_b_in_HSE06": "0.27 0.27 0.92"}, {"nucleus": "⁶⁹Ga", "count": 6, "place_Å": "2.70 -2.73 -0.01", "from_the_nearest_atom_with_the_most_spin_Å": 3.84, "neighbours": "4 P at 2.34 to 2.37 Å", "spin_on_each_atom": {"HSE06": 0.009, "DD-PBE0": 0.012, "r²SCAN": 0.011, "PBEsol": 0.015, "PBEsol on the mesh": 0.013}, "spin_in_its_sphere_in_HSE06": {"s": 0.002, "p": 0.004, "d": 0.001}, "isotropic_a_MHz": {"HSE06": 19.9, "DD-PBE0": 20.2, "r²SCAN": 18.2, "PBEsol": 20.1, "PBEsol on the mesh": 17.7}, "axial_b_MHz": {"HSE06": 1.13, "DD-PBE0": 1.43, "r²SCAN": 1.44, "PBEsol": 1.75, "PBEsol on the mesh": 1.51}, "principal_values_in_HSE06_MHz": [22.2, 19.0, 18.5], "axis_of_b_in_HSE06": "0.59 -0.48 0.65"}, {"nucleus": "⁶⁹Ga", "count": 3, "caution": "Some of these results are doubtful; see the notes after them.", "place_Å": "2.69 2.70 0.02", "from_the_nearest_atom_with_the_most_spin_Å": 3.81, "neighbours": "4 P at 2.36 to 2.37 Å", "spin_on_each_atom": {"HSE06": -0.001, "DD-PBE0": 0.0, "r²SCAN": -0.001, "PBEsol": 0.002, "PBEsol on the mesh": 0.005}, "spin_in_its_sphere_in_HSE06": {"s": 0.002, "p": -0.007, "d": -0.001}, "isotropic_a_MHz": {"HSE06": 16.5, "DD-PBE0": 11.5, "r²SCAN": 7.94, "PBEsol": 1.85, "PBEsol on the mesh": 8.53}, "axial_b_MHz": {"HSE06": -1.39, "DD-PBE0": -1.05, "r²SCAN": -1.01, "PBEsol": -0.44, "PBEsol on the mesh": 0.23}, "principal_values_in_HSE06_MHz": [18.1, 17.7, 13.7], "axis_of_b_in_HSE06": "0.61 0.61 -0.51", "notes_on_the_results": {"caution": ["Between the one k-point and the mesh, PBEsol differs by over a third in this shell's largest hyperfine coupling, so every method is rough there."]}}, {"nucleus": "³¹P", "count": 6, "place_Å": "4.08 1.35 4.10", "from_the_nearest_atom_with_the_most_spin_Å": 5.94, "neighbours": "4 Ga at 2.36 Å", "spin_on_each_atom": {"HSE06": 0.004, "DD-PBE0": 0.009, "r²SCAN": 0.009, "PBEsol": 0.014, "PBEsol on the mesh": 0.011}, "spin_in_its_sphere_in_HSE06": {"s": 0.001, "p": 0.001}, "isotropic_a_MHz": {"HSE06": 10.4, "DD-PBE0": 12.7, "r²SCAN": 13.9, "PBEsol": 16.2, "PBEsol on the mesh": 14.0}, "axial_b_MHz": {"HSE06": 1.38, "DD-PBE0": 1.96, "r²SCAN": 2.05, "PBEsol": 2.81, "PBEsol on the mesh": 2.2}, "principal_values_in_HSE06_MHz": [13.2, 9.71, 8.36], "axis_of_b_in_HSE06": "0.50 0.33 0.80"}, {"nucleus": "³¹P", "count": 3, "place_Å": "4.07 4.07 1.37", "from_the_nearest_atom_with_the_most_spin_Å": 5.92, "neighbours": "4 Ga at 2.36 to 2.37 Å", "spin_on_each_atom": {"HSE06": -0.006, "DD-PBE0": -0.003, "r²SCAN": -0.002, "PBEsol": 0.003, "PBEsol on the mesh": 0.004}, "spin_in_its_sphere_in_HSE06": {"p": -0.005}, "isotropic_a_MHz": {"HSE06": 7.25, "DD-PBE0": 8.53, "r²SCAN": 7.78, "PBEsol": 9.1, "PBEsol on the mesh": 10.9}, "axial_b_MHz": {"HSE06": -2.1, "DD-PBE0": -1.64, "r²SCAN": -1.63, "PBEsol": -1.14, "PBEsol on the mesh": -0.84}, "principal_values_in_HSE06_MHz": [10.0, 8.69, 3.06], "axis_of_b_in_HSE06": "0.68 0.68 -0.26"}], "agreement_between_methods": {"about": "Each is against HSE06. The overlap is 1 − Σ|s − s′|/Σ(|s| + |s′|) over all atoms, and is 1 where their spins are the same. The counts and the mean are over the shells above that have a principal value of 5 MHz or more in HSE06, and the mean is of the changes' sizes, in the principal value whose axis lies nearest to that of HSE06's largest.", "DD-PBE0": {"overlap_of_the_atoms'_spins": 0.89, "shells_with_the_same_sign_of_a": "8 of 8", "same_strongest_shell": true, "mean_change_in_the_largest_principal_value_percent": 14}, "r²SCAN": {"overlap_of_the_atoms'_spins": 0.89, "shells_with_the_same_sign_of_a": "8 of 8", "same_strongest_shell": true, "mean_change_in_the_largest_principal_value_percent": 22}, "PBEsol": {"overlap_of_the_atoms'_spins": 0.73, "shells_with_the_same_sign_of_a": "8 of 8", "same_strongest_shell": true, "mean_change_in_the_largest_principal_value_percent": 37}}, "host_crystal": {"space_group": "F-43m", "primitive_cell_Å": ["2.7260 -2.7260 0.0000", "-2.7260 0.0000 -2.7260", "2.7260 2.7260 0.0000"], "supercell_matrix": [[-3, -6, -3], [-3, 0, 3], [-3, 0, -3]], "nearest_image_Å": 16.4}, "run_times": ["a rough start in PBEsol or PBEsol+U, an HSE06 relaxation, and the couplings in HSE06 and then in the three other methods, and in PBEsol on a mesh, in VASP (216 atoms): 19,848 s on 32 vCPUs (Intel Xeon)."]}